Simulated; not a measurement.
{"conductor": "TiSi2 (C54)", "space_group": "Fddd", "boundary": "(011) twin boundary", "disorientation_deg": 88, "guest": "H as an interstitial", "series": ["The resistance that guests add to the (011) twin boundary of TiSi2 (C54)", "The resistance that H adds to conductors' grain boundaries"], "method": "Landauer transmission at zero bias between two semi-infinite perfect crystals, from plane-wave PAW DFT in our DFT code, in r²SCAN, PBEsol and LAK (the meta-GGA of Lebeda, Aschebrock and Kümmel), all on one structure. The junction's potential comes from a slab of 99 atoms, with about 15 Å or more of each crystal, k-points that span 38 Å or more, a Gaussian smearing of 0.1 eV and no search for lower electronic states. The program then solved that slab again with Fermi–Dirac occupations at 300 K, on k-points that it chose for an error of 1% in the resistance (420 inequivalent ones in r²SCAN, where the table of runs counts the first run's). Each crystal's potential comes from a bulk run of its own. The plane waves fade out smoothly around 510 eV in r²SCAN, 480 eV in PBEsol and 570 eV in LAK. The conductance per area, G, is averaged over the electrons' energies at 300 K, with the atoms at rest, and is summed over 1,793 inequivalent k-points in r²SCAN, which the program refined. With G₁ and G₂ the perfect crystals' ballistic conductances, the specific resistance is 1/G − (1/G₁ + 1/G₂)/2, a formula that takes the arriving electrons' directions to be randomised. 1 fΩ m² is 10⁻¹⁵ Ω m². Those sizes and methods are of the cell with 3.53 guests per nm². The clean boundary has the same cutoffs, in its own repeat.", "structure_found_by": "The clean boundary is flat, ordered and at 0 K. 1,394 trials on interatomic potentials, ranked by the learned potential PET-MAD, proposed its forms, at the crystal's own composition. r²SCAN relaxed the best in a periodic bicrystal, whose boundaries are about 12 Å apart, and this is the lowest that ended soundly, or the simplest that ties with it. It was then set between two perfect crystals at r²SCAN's lattice, which were held at the offset of that bicrystal's grains, and r²SCAN relaxed the 19 Å between them again, in a slab with about 7 Å or more of each. At 0.88 guests per nm², a learned potential proposed the guest's sites, r²SCAN relaxed 8 of them, and the lowest sound one was taken. Each denser cell starts from that site in a smaller repeat, with no new search, so it needn't be the lowest form at its coverage, and whether it would form wasn't calculated. Every cell was relaxed as a bicrystal with guests at one of its two boundaries, whose grains could part and slide, and then between perfect crystals as the clean one was. The guests are an ordered array, and not a random one. The dilute guest had no moment over 0.1 μB, so no cell has spin.", "tests": "On 15 ordered grain boundaries in 11 conductors, 25 Å of each crystal in the slab changed the resistance by at most 0.5%. Relaxing a region about 10 Å thicker around each of those boundaries changed its resistance by at most 2%. As a second code, SIESTA with TBtrans repeated 200 of our smaller ordered boundaries in PBEsol, on the same structures and by the same formula. Of those, 95 had a guest, and 183 were drawn at random. It gave no result on 2 more. Our DFT code's whole resistance differed from SIESTA's by a median 1.3%, and by at most 20%. In seven null tests, in which the guest was the host's own atom in a shaken supercell, the resistance came within 1.5% of the clean boundary's, and our margin for a real change is twice that. Without the refined run, what the guests add in the main method moved by a median 0.2% of the clean boundary's resistance, and by at most 3%, in 51 cells of 19 cases. A null test at copper's coherent twin was then 3.6% off, so without that run the margin is 7% at a boundary that reflects under a tenth.", "lab_check": "We found no usable measurement of what a known amount of an impurity adds to a boundary's resistance. On elemental metals' clean boundaries this method missed its lab check, as in earlier studies, since real polycrystals resisted up to several times as much.", "the_dilute_site": {"about": "In r²SCAN, PBEsol and RPBE, on r²SCAN's structures, scaled to each method's lattice, at a fixed length and at 0 K. A negative energy favours the boundary over the guest's lowest such site in the bulk. In 20 tests, twice the area moved such an energy by about 0.04 eV on average (3 to 6% of the mean size), and by 0.2 eV at most. The lab check above isn't of these energies.", "sort": "an added atom", "distance_from_the_boundary's_plane_A": 0.18, "segregation_energy_eV": {"r²SCAN": -0.45, "PBEsol": -0.47, "RPBE": -0.44}}, "by_coverage": [{"guests_per_nm2": 0.88, "guests'_spacing_along_their_rows_and_between_those_A": [11.2, 10.1], "doubts": ["Some of these results are doubtful; see the notes after them."], "results": {"r²SCAN": {"specific_resistance_fOhm_m2": 0.792, "conductance_per_fOhm_m2": 0.4121, "perfect_crystal's_ballistic_conductance_per_fOhm_m2": 0.612, "percent_of_channels_reflected": 32.6, "program's_estimate_of_the_k_sum's_error_in_the_conductance_percent": 0.7}, "PBEsol": {"specific_resistance_fOhm_m2": 0.754, "conductance_per_fOhm_m2": 0.4184, "perfect_crystal's_ballistic_conductance_per_fOhm_m2": 0.611, "percent_of_channels_reflected": 31.6, "program's_estimate_of_the_k_sum's_error_in_the_conductance_percent": 0.7}, "LAK": {"specific_resistance_fOhm_m2": 0.779, "conductance_per_fOhm_m2": 0.416, "perfect_crystal's_ballistic_conductance_per_fOhm_m2": 0.615, "percent_of_channels_reflected": 32.4, "program's_estimate_of_the_k_sum's_error_in_the_conductance_percent": 0.7}}, "clean_boundary's_specific_resistance_fOhm_m2": {"r²SCAN": 0.823, "PBEsol": 0.778, "LAK": 0.81}, "added_resistance_fOhm_m2": {"r²SCAN": -0.031, "PBEsol": -0.024, "LAK": -0.032}, "added_as_percent_of_the_clean": {"r²SCAN": -4, "PBEsol": -3, "LAK": -4}, "agreement": "All 3 methods with a value have it lower the resistance, by 3% to 4%.", "in_r²SCAN": {"guest's_neighbours_within_1.25_times_its_shortest_bonds_A": {"Ti": [1.83, 1.85], "Si": [1.92, 2.26]}, "widening_over_the_clean_boundary_A": 0.01, "grains'_slide_from_the_start_A": 0.0, "largest_change_in_a_distance_under_3.5_A_from_the_start_A": 0.01, "guest's_Bader_charge_e": -0.53}, "notes_on_the_results": {"doubts": ["In LAK this cell or the clean one lacks the second, refined self-consistent run, so their difference is less sure."]}}, {"guests_per_nm2": 3.53, "guests'_spacing_along_their_rows_and_between_those_A": [4.8, 5.9], "results": {"r²SCAN": {"specific_resistance_fOhm_m2": 0.741, "conductance_per_fOhm_m2": 0.4211, "perfect_crystal's_ballistic_conductance_per_fOhm_m2": 0.612, "percent_of_channels_reflected": 31.2, "program's_estimate_of_the_k_sum's_error_in_the_conductance_percent": 0.5}, "PBEsol": {"specific_resistance_fOhm_m2": 0.723, "conductance_per_fOhm_m2": 0.4242, "perfect_crystal's_ballistic_conductance_per_fOhm_m2": 0.612, "percent_of_channels_reflected": 30.7, "program's_estimate_of_the_k_sum's_error_in_the_conductance_percent": 0.5}, "LAK": {"specific_resistance_fOhm_m2": 0.732, "conductance_per_fOhm_m2": 0.4246, "perfect_crystal's_ballistic_conductance_per_fOhm_m2": 0.616, "percent_of_channels_reflected": 31.1, "program's_estimate_of_the_k_sum's_error_in_the_conductance_percent": 0.5}}, "clean_boundary's_specific_resistance_fOhm_m2": {"r²SCAN": 0.823, "PBEsol": 0.778, "LAK": 0.81}, "added_resistance_fOhm_m2": {"r²SCAN": -0.082, "PBEsol": -0.055, "LAK": -0.079}, "added_as_percent_of_the_clean": {"r²SCAN": -10, "PBEsol": -7, "LAK": -10}, "agreement": "All 3 methods with a value have it lower the resistance, by 7% to 10%.", "in_r²SCAN": {"guest's_neighbours_within_1.25_times_its_shortest_bonds_A": {"Ti": [1.83, 1.85], "Si": [1.92, 2.26]}, "widening_over_the_clean_boundary_A": 0.01, "grains'_slide_from_the_start_A": 0.0, "largest_change_in_a_distance_under_3.5_A_from_the_start_A": 0.05, "guest's_Bader_charge_e": -0.52}}], "the_boundary": {"about": "In r²SCAN, for the clean boundary in the periodic bicrystal. A bond joins unlike atoms within 3.47 Å. An atom is disturbed if its neighbours lie, as a root mean square, over a tenth of the shortest bond from their places in either grain.", "lattice_constants_A": [4.779, 8.228, 8.521], "energy_J_m2": 0.273, "excess_volume_A3_per_A2": 0.12, "repeat's_area_A2": 28.3, "the_boundary's_plane_is": "a mirror", "disturbed_atoms_per_nm2": 35.3, "net_bonds_missing_per_nm2": 0.0, "shortest_distances_A": {"bicrystal": {"Si–Si": 2.31, "Si–Ti": 2.48, "Ti–Ti": 3.18}, "bulk": {"Si–Si": 2.52, "Si–Ti": 2.55, "Ti–Ti": 3.19}}}, "structure_at_3.53_guests_per_nm2": {"guest's_place_among_the_atoms_between_counted_from_0": 18, "repeat_in_the_plane_A": [[4.7789, 0.0, 0.0], [0.0, 5.9227, 0.0]], "lower_crystal": {"fills_the_heights_below_A": 2.53, "vectors_A": [[-4.7789, 0.0, 0.0], [0.0, -5.9227, 0.0], [2.3894, 2.8576, 2.9596]], "atoms_A": [["Ti", 4.183, 1.481, 5.971], ["Ti", 2.989, 1.585, 3.011], ["Si", 1.794, 0.76, -0.91], ["Si", 1.794, 2.617, 1.014], ["Si", 2.989, -0.344, 1.014], ["Si", 2.989, 3.513, 5.009]]}, "atoms_between_A": [["Ti", 1.792, 4.545, 3.012], ["Ti", 2.989, 1.583, 3.011], ["Si", 4.182, 5.475, 3.975], ["Si", 0.6, 2.513, 3.975], ["Si", 2.992, 3.51, 5.001], ["Si", 1.791, 0.549, 5.005], ["Ti", 0.599, 4.441, 5.969], ["Ti", 4.183, 1.482, 5.971], ["Si", 2.989, 5.362, 6.925], ["Si", 1.796, 2.409, 6.927], ["Si", 4.185, 3.396, 7.946], ["Si", 0.607, 0.464, 7.954], ["Ti", 2.999, 1.372, 8.919], ["Ti", 1.776, 4.354, 8.942], ["Si", 4.173, 5.228, 9.873], ["Si", 0.584, 2.306, 9.952], ["Si", 2.966, 3.224, 10.795], ["Si", 1.755, 0.344, 10.799], ["H", 3.943, 5.335, 11.778], ["Ti", 0.6, 4.22, 11.952], ["Ti", 4.143, 1.239, 11.957], ["Si", 1.757, 0.327, 13.112], ["Si", 2.99, 3.25, 13.115], ["Si", 0.599, 2.308, 13.953], ["Si", 4.182, 5.242, 14.025], ["Ti", 1.781, 4.35, 14.976], ["Ti", 3.001, 1.377, 14.984], ["Si", 0.605, 0.46, 15.952], ["Si", 4.189, 3.404, 15.952], ["Si", 1.797, 2.408, 16.979], ["Si", 2.992, 5.365, 16.982], ["Ti", 4.186, 1.483, 17.935], ["Ti", 0.602, 4.442, 17.937], ["Si", 2.994, 3.511, 18.904], ["Si", 1.793, 0.55, 18.902], ["Si", 4.185, 5.475, 19.931], ["Si", 0.602, 2.514, 19.932], ["Ti", 2.992, 1.584, 20.895], ["Ti", 1.795, 4.546, 20.895]], "upper_crystal": {"fills_the_heights_above_A": 21.376, "vectors_A": [[4.7789, 0.0, 0.0], [0.0, 5.9227, 0.0], [-2.3894, -2.8576, 2.9596]], "atoms_A": [["Ti", 0.602, 4.443, 17.936], ["Ti", 1.796, 4.34, 14.976], ["Si", 2.991, 5.165, 11.055], ["Si", 2.991, 3.307, 12.978], ["Si", 1.796, 6.269, 12.978], ["Si", 1.796, 2.411, 16.974]]}}, "run_times": ["r²SCAN relaxation between two leads, in our DFT code, 3 runs (66 to 265 atoms): 9 to 22 s each on one H200.", "r²SCAN relaxation of a bicrystal and its third vector, in our DFT code, 2 runs (192 to 193 atoms): 9 to 20 s each on one H200.", "r²SCAN transmission in our DFT code, 3 runs (98 to 393 atoms): 115 to 5,133 s each on one H200.", "PBEsol transmission in our DFT code, 3 runs (98 to 393 atoms): 117 to 4,523 s each on one H200.", "transmission in our DFT code, with no result as it passed its time limit: 7,204 s on one H200.", "LAK transmission in our DFT code, in which at least one calculation stopped for want of memory (393 atoms): 1,187 s on 32 vCPUs (AMD EPYC).", "LAK transmission in our DFT code, 3 runs (98 to 393 atoms): 135 to 805 s each on one H200.", "r²SCAN relaxation of a bicrystal and its third vector, in our DFT code, 2 runs (48 to 49 atoms): 21 to 43 s each on 16 vCPUs (AMD EPYC)."]}